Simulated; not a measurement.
{"material": "amorphous Si₇₀P₁₆Ca₁₄ oxide", "nominal_atomic_percent": {"Ca": 4.76, "O": 65.99, "P": 5.44, "Si": 23.81}, "how_its_cells_were_made": "The learned potential PET-MAD-S 1.6 cooled 6 melts of about 100 atoms (starting temperature 4200 to 4500 K) at 92 to 98 K/ps, with its pressure corrected to DFT's, to 45% of their starting temperature, and then to 300 K in a few ps. VASP, in r²SCAN+rVV10 without spin, then relaxed each glass's atoms and volume at 0 K. Springs kept the hot anions from pairing. So fast a quench leaves more disorder than a real glass has, and the composition may really crystallise or unmix.", "cell": "Number 2 of 6. One cell's values scatter about the glass's.", "atoms_in_the_cell": {"Ca": 4, "O": 67, "P": 6, "Si": 24}, "structure": {"method": "A learned potential's quench, last relaxed in r²SCAN+rVV10 by our DFT code.", "cubic_cell_side_angstrom": 11.438, "positions_angstrom": {"Ca": [[1.02, 11.42, 6.69], [0.14, 6.7, 7.63], [10.23, 2.94, 7.79], [1.78, 7.65, 5.04]], "O": [[2.29, 3.17, 10.8], [6.14, 8.0, 1.11], [8.59, 6.15, 4.98], [10.17, 4.11, 4.79], [11.35, 7.47, 1.03], [3.72, 8.87, 0.5], [4.56, 4.31, 9.92], [11.25, 6.01, 9.64], [9.03, 9.26, 9.1], [4.82, 4.94, 0.94], [8.34, 6.89, 8.93], [5.78, 9.51, 3.26], [5.73, 9.35, 10.3], [9.83, 10.56, 7.14], [9.62, 7.97, 7.1], [2.19, 5.98, 6.43], [11.13, 3.35, 10.33], [0.9, 5.14, 1.85], [0.7, 0.95, 10.73], [9.39, 9.4, 4.83], [9.08, 4.47, 9.44], [4.51, 2.28, 0.75], [3.51, 2.26, 8.69], [0.83, 3.25, 3.78], [11.18, 6.63, 5.28], [3.23, 0.03, 0.33], [7.64, 4.58, 3.19], [4.92, 10.85, 8.28], [10.13, 6.0, 2.91], [6.84, 5.4, 10.53], [7.54, 2.08, 3.21], [0.23, 4.43, 7.16], [4.54, 9.99, 5.95], [5.09, 0.44, 3.97], [5.53, 3.39, 2.89], [7.29, 3.29, 1.01], [3.8, 0.86, 6.57], [8.51, 0.78, 5.2], [6.95, 4.86, 7.93], [0.31, 1.41, 8.3], [2.38, 4.61, 8.58], [10.08, 5.2, 0.44], [5.52, 11.31, 1.56], [3.49, 10.36, 2.66], [2.52, 3.19, 6.39], [10.13, 2.01, 3.45], [7.17, 8.62, 7.44], [10.76, 9.44, 2.61], [2.98, 3.65, 2.4], [11.22, 1.97, 5.69], [10.11, 0.07, 9.66], [1.61, 8.05, 2.98], [4.75, 6.9, 10.62], [5.1, 3.23, 6.87], [8.85, 11.18, 2.88], [6.25, 5.05, 5.39], [0.37, 9.27, 6.1], [1.32, 9.8, 1.07], [7.44, 11.04, 9.14], [6.28, 0.49, 6.53], [8.2, 8.67, 2.6], [8.65, 1.1, 7.78], [0.95, 10.57, 8.91], [0.74, 2.57, 1.29], [5.51, 0.56, 10.5], [6.45, 6.95, 3.53], [7.58, 2.9, 6.33]], "P": [[7.04, 3.34, 2.44], [0.19, 0.32, 9.38], [8.4, 8.23, 8.13], [10.96, 2.82, 4.49], [4.97, 10.83, 2.97], [4.92, 11.15, 6.75]], "Si": [[5.95, 10.76, 9.55], [1.82, 4.56, 7.04], [10.45, 4.87, 10.33], [5.09, 8.3, 11.34], [7.75, 5.39, 9.21], [5.26, 5.38, 10.88], [10.97, 5.99, 1.53], [7.2, 5.73, 4.27], [2.89, 10.09, 1.13], [7.71, 1.28, 6.49], [8.98, 10.95, 8.56], [0.58, 8.64, 1.97], [10.11, 5.8, 4.51], [1.38, 3.68, 2.28], [9.32, 9.65, 3.23], [3.74, 2.42, 7.1], [4.42, 3.57, 1.7], [4.69, 0.73, 0.41], [3.17, 3.61, 9.53], [6.64, 8.28, 2.61], [10.21, 9.28, 6.21], [0.84, 2.53, 11.12], [6.45, 4.04, 6.63], [8.75, 1.12, 3.66]]}}, "density": {"method": "The volume that VASP's r²SCAN+rVV10 gave after the learned potential's quench.", "known_error": "It was 4% from the measured density (root mean square) in 45 oxide glasses and dense films.", "g_per_cm3": 2.32}, "thermal_conductivity": {"method": "Calculated by the harmonic theory of Allen and Feldman, in r²SCAN+rVV10 without spin, by our plane-wave PAW DFT code. That relaxed the cell's atoms again at its volume, to 0.003 eV/Å, and found its force constants by perturbation theory, at 500 eV and Γ. They were interpolated to 4×4×4 wavevectors, with the long-ranged forces of the Born charges. A mode's diffusivity sums its couplings to the others by the heat flux, and we gave that sum's delta function a Gaussian's standard deviation of 1.4 meV, which is four spacings of the lower half of the modes. The modes have Bose–Einstein statistics, and the structure is frozen at every temperature. Anharmonicity, the long free paths of sound waves, any electrons' heat and a film's interfaces are left out.", "known_error": "It usually reads low, and it failed its check on films. For about 55 bulk oxide glasses at room temperature, it gave a median 0.8 of the measured value, and 0.65 to 1.1 for eight in ten. About a quarter of those were measured as diffusivities, which we multiplied by our own heat capacities. For 19 oxide and nitride films the median was 0.8 too, but that range was 0.5 to 1.6, and it predicted the changes between one laboratory's films no better than assuming none. In–Zn and In–Ga–Zn oxides read 0.45 to 0.75, and no oxide of Hf or Zr could be checked. Other temperatures are nearly unchecked, and the cold values can be much lower still, as Si₃N₄'s was at 100 K.", "at_300_k_w_per_m_k": 0.752, "along_x_y_and_z_at_300_k_w_per_m_k": [0.735, 0.815, 0.706], "by_temperature_w_per_m_k": {"100 K": 0.395, "150 K": 0.532, "200 K": 0.628, "250 K": 0.698, "300 K": 0.752, "400 K": 0.828, "500 K": 0.877, "600 K": 0.909}}, "dielectric_response": {"method": "Perturbation theory in r²SCAN+rVV10 by our DFT code, on a shifted 2×2×2 mesh, with the ions' part from the harmonic modes at Γ. One soft mode can dominate that part in a cell.", "known_error": "These weren't themselves checked against measurements. In 356 oxide cells both constants were a median 2% above those of a method in VASP, whose static constant erred by about 25% against measured oxides. That one was 1.6 to 1.8 times too high for five of nine films with much La or Zr, and only 0.4 to 0.6 of the four highest measured constants, those of Nb₂O₅, SrTa₂O₆, LaLuO₃ and a bismuth borate.", "electronic_dielectric_constant": 2.22, "static_dielectric_constant": 4.82, "mean_born_charges_e": {"Ca": 2.28, "O": -1.6, "P": 3.34, "Si": 3.25}}, "run_times": ["r²SCAN+rVV10 relaxation, perturbation theory with a field and Allen–Feldman sums in our DFT code (101 atoms): 421 s on 16 vCPUs (AMD EPYC)."]}